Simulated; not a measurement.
{"formula": "Nb4Pd3Se12", "space_group": "C2/m", "property": "relaxed structure and formation energy", "method": {"name": "r²SCAN+rVV10", "program": "dft", "known_error": "On layered crystals in our tests, it missed measured formation enthalpies by 0.08 eV per atom and volumes by 1.9% on average. Its competing phases and elements may have used any of our builds. Put on one zero, their energies agreed within 0.13 meV per atom in nine of ten, but about one magnetic run in fifty ended in another state."}, "notes": ["The hull is built from a list of measured and predicted phases of these elements, in the same method. Most of those were relaxed by a learned potential and then loosely by DFT, which in a few left the potential's cell as it was.", "In our tests the cohesive energies of 22 transition metals missed by 0.4 eV per atom on average, and a compound carries its elements' errors in proportion.", "The states at the Fermi level are averaged over about 0.1 eV.", "A label such as Pd1 counts that element's sites, in the structure's order.", "The formation energy is relative to fcc Pd (ferromagnetic in r²SCAN+rVV10, unlike the real metal; the moments lower that metal by about 10 meV per Pd atom), bcc Nb and trigonal Se.", "Our list of phases has no other structure of this formula, so none was compared."], "structure": {"cell": {"a": 13.26, "b": 3.513, "c": 19.72, "beta": 113.83}, "sites": [["Pd", "2a", 0, 0, 0], ["Pd", "4i", 0.2503, 0, 0.287], ["Nb", "4i", 0.2431, 0, 0.5885], ["Nb", "4i", 0.3617, 0, 0.8488], ["Se", "4i", 0.021, 0, 0.8829], ["Se", "4i", 0.1335, 0, 0.4404], ["Se", "4i", 0.1602, 0, 0.7607], ["Se", "4i", 0.1986, 0, 0.0767], ["Se", "4i", 0.4004, 0, 0.4165], ["Se", "4i", 0.395, 0, 0.7222]], "relaxed_in": "r²SCAN+rVV10", "before_relaxation": {"source": "a calculated one from the Open Quantum Materials Database", "space_group": "C2/m", "cell": {"a": 13.577, "b": 3.509, "c": 19.552, "beta": 109.92}, "sites": [["Pd", "2a", 0, 0, 0], ["Pd", "4i", 0.2342, 0, 0.2813], ["Nb", "4i", 0.2537, 0, 0.5928], ["Nb", "4i", 0.3744, 0, 0.8516], ["Se", "4i", 0.0274, 0, 0.8815], ["Se", "4i", 0.1339, 0, 0.4492], ["Se", "4i", 0.1812, 0, 0.7731], ["Se", "4i", 0.1884, 0, 0.0723], ["Se", "4i", 0.3835, 0, 0.4016], ["Se", "4i", 0.4054, 0, 0.7198]]}}, "values": {"formation_energy_eV_per_atom": -0.77, "energy_above_hull_meV_per_atom": 38, "cohesive_energy_eV_per_atom": 4.6, "band_gap_eV": 0.0, "states_at_fermi_level_per_eV_per_atom": 0.33, "unenhanced_sommerfeld_coefficient_mJ_per_K2_per_mol_of_atoms": 0.78, "density_g_per_cm3": 6.48, "volume_Å3_per_atom": 22.12, "magnetic_order": "none", "dimensions_of_bonding": 2, "is_polar": false, "nearest_neighbours_Å": {"Pd–Se": 2.43, "Nb–Se": 2.53}, "neighbours": {"Pd1": "4 Se (2 at 2.43 and 2 at 2.45 Å) and 4 Nb at 3.30 Å [PdSe₄ square, angles 85 to 95°]", "Pd2": "5 Se (2 at 2.51, 1 at 2.53 and 2 at 2.56 Å) and 4 Nb (2 at 2.99 and 2 at 3.04 Å) [PdSe₅ square pyramid]", "Nb1": "6 Se at 2.56 to 2.69 Å and 2 Pd at 2.99 Å [NbSe₆ octahedron, angles 83 to 107°]", "Nb2": "6 Se at 2.53 to 2.71 Å and 4 Pd (2 at 3.04 and 2 at 3.30 Å) [NbSe₆ trigonal prism]", "Se1, Se4 and Se5": "1 Pd at 2.43 to 2.53 Å and 2 Nb at 2.56 to 2.62 Å", "Se2": "3 Nb (2 at 2.62 and 1 at 2.69 Å)", "Se3": "2 Pd at 2.51 Å and 1 Nb at 2.53 Å", "Se6": "2 Pd at 2.56 Å and 2 Nb at 2.59 and 2.71 Å"}, "shortest_distances_of_other_pairs_Å": {"Pd–Pd": 3.51, "Nb–Nb": 3.51}, "lowest_mixture_of_other_formulas": [{"formula": "Nb2Pd3Se8", "space_group": "Pbam", "share_of_atoms": 0.684, "formation_energy_eV_per_atom": -0.716, "structure_is_from": "the Materials Project"}, {"formula": "NbSe2", "space_group": "P6_3/mmc", "share_of_atoms": 0.316, "formation_energy_eV_per_atom": -1.009, "structure_is_from": "the Materials Project"}], "energy_above_that_mixture_meV_per_atom": 38}, "notes_on_the_results": {"notes": ["DFT reaches this structure both by itself and after a learned potential has taken the relaxation's first steps. No distortion of lower symmetry was looked for, except any that an order of spins or orbitals brings, so the crystal may be unstable against one.", "Through its 4 Se, Pd1 shares edges with 4 Nb. Through its 5 Se, Pd2 shares edges with 2 Pd and 4 Nb. Through its 6 Se, Nb1 shares edges with 2 Pd and 4 Nb, and a corner with 1 Nb (Nb–Se–Nb 126°). Through its 6 Se, Nb2 shares edges with 4 Pd and 2 Nb, and a corner with 1 Nb (Nb–Se–Nb 126°).", "The strongest bonds, judged by their lengths, form layers, and the shortest contact between those is Se–Se at 3.28 Å.", "No lower state came from starting with parallel or opposed spins. The first, coarse run had moments, which died in the relaxation."]}, "run_times": {"relaxation_and_ground_state": ["The learned potential PET-MAD, first guess at the structure, which DFT may not use (19 atoms): 14 s on 4 vCPUs (Intel Xeon).", "r²SCAN+rVV10 single point, 13 runs: from 7 s (19 atoms, 90 k-points, light settings) to 84 s (38 atoms, 48 k-points, spin-polarised, light settings) on 16 vCPUs, summing to 6.7 min.", "r²SCAN+rVV10 relaxation, 5 runs (19 atoms): from 12 s (40 k-points, 6 steps) to 75 s (108 k-points, spin-polarised, 9 steps) on 16 vCPUs, summing to 3.7 min.", "r²SCAN+rVV10 single point with band energies (19 atoms, 144 k-points, bands at 177 k-points): 59 s on 16 vCPUs (AMD EPYC).", "Together these used 3.0 vCPU-hours."]}}